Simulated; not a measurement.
{"formula": "Rb2CuHgCl6", "space_group": "I4/mmm", "property": "relaxed structure and formation energy", "method": {"name": "r²SCAN+rVV10", "program": "dft"}, "notes": ["A learned potential took the relaxation's first steps, and DFT finished it. No distortion of lower symmetry was looked for, except any that an order of spins or orbitals brings, so the crystal may be unstable against one.", "The values with spin–orbit coupling rest on a further run, with no atom moved and the spins started along c. All the others leave it out.", "The hull is built from a list of measured and predicted phases of these elements, in the same method. Most of those were relaxed by a learned potential and then loosely by DFT, which in a few left the potential's cell as it was.", "In our tests the cohesive energies of 22 transition metals missed by 0.4 eV per atom on average, and a compound carries its elements' errors in proportion.", "A label such as Cl1 counts that element's sites, in the structure's order.", "The formation energy is relative to bcc Rb, fcc Cu, solid Hg and Cl₂ molecules.", "Our list of phases has no other structure of this formula, so none was compared.", "r²SCAN binds monovalent Cu in halides too weakly against divalent Cu and the metal, by 0.3 to 0.5 eV for each Cu atom in our tests against measurement. So it makes the real CuCl, CuBr and CuI unstable, and halides with less Cu too stable.", "Its gap is called direct or indirect in the zone of the magnetic cell, which is twice as large as the crystal's primitive cell and folds its bands.", "Without a U, the gap in r²SCAN+rVV10 of a compound with moments on an open d shell can be several times too narrow.", "r²SCAN+rVV10 can choose the wrong magnetic order, or give one to a crystal that really has none."], "values": {"formation_energy_eV_per_atom": -1.449, "energy_above_hull_meV_per_atom": 14, "cohesive_energy_eV_per_atom": 2.89, "band_gap_eV": 0.74, "gap_is_direct": false, "least_direct_gap_eV": 0.83, "density_g_per_cm3": 4.03, "volume_Å3_per_atom": 26.67, "magnetic_order": "antiferromagnetic", "kind_of_order_is_decided_in_this_method": true, "net_moment_μB_per_formula_unit": 0.0, "formation_energy_with_spin_orbit_eV_per_atom": -1.447, "band_gap_with_spin_orbit_eV": 0.73, "dimensions_of_bonding": 3, "is_polar": false, "nearest_neighbours_Å": {"Cu–Cl": 2.28, "Hg–Cl": 2.39, "Rb–Cl": 3.61}, "neighbours": {"Rb": "12 Cl (4 at 3.61 and 8 at 3.63 Å) [RbCl₁₂ cuboctahedron]", "Cu": "6 Cl (4 at 2.28 and 2 at 2.75 Å) [CuCl₆ octahedron, uneven bonds]", "Hg": "6 Cl (2 at 2.39 and 4 at 2.81 Å, the nearest two 180° apart)", "Cl1": "1 Hg at 2.39 Å, 1 Cu at 2.75 Å (Hg–Cl–Cu 180°) and 4 Rb at 3.61 Å", "Cl2": "1 Cu at 2.28 Å, 1 Hg at 2.81 Å (Cu–Cl–Hg 180°) and 4 Rb at 3.63 Å"}, "lowest_mixture_of_other_formulas": [{"formula": "RbCuCl3", "space_group": "I4/mcm", "share_of_atoms": 0.5, "formation_energy_eV_per_atom": -1.451, "structure_is_from": "the Materials Project"}, {"formula": "RbHgCl3", "space_group": "Pnma", "share_of_atoms": 0.5, "formation_energy_eV_per_atom": -1.474, "structure_is_by_analogy": true}], "energy_above_that_mixture_meV_per_atom": 14}, "structure": {"cell": {"a": 7.202, "c": 10.282}, "sites": [["Rb", "4d", 0, 0.5, 0.25], ["Cu", "2a", 0, 0, 0], ["Hg", "2b", 0, 0, 0.5], ["Cl", "4e", 0, 0, 0.2676], ["Cl", "8h", 0.2242, 0.2242, 0]], "relaxed_in": "r²SCAN+rVV10", "before_relaxation": {"source": "a calculated one, made by putting other elements into a structure from the Materials Project or the Crystallography Open Database and relaxing it with the learned potential PET-OMat", "space_group": "I4/mmm", "cell": {"a": 7.359, "c": 10.722}, "sites": [["Rb", "4d", 0, 0.5, 0.25], ["Cu", "2a", 0, 0, 0], ["Hg", "2b", 0, 0, 0.5], ["Cl", "4e", 0, 0, 0.2759], ["Cl", "8h", 0.2202, 0.2202, 0]]}}, "notes_on_the_results": {"notes": ["Through its 6 Cl, Cu shares corners with 6 Hg. Through its 6 Cl, Hg shares corners with 6 Cu. That count leaves out Rb."], "on_the_method": {"known_error": "On compounds with a large volume per atom in our tests, it missed measured formation enthalpies by 0.06 eV per atom and volumes by 1.7% on average. Its competing phases and elements may have used any of our builds. Put on one zero, their energies agreed within 0.13 meV per atom in nine of ten, but about one magnetic run in fifty ended in another state."}}, "run_times": {"relaxation_and_ground_state": ["The learned potential PET-MAD, first guess at the structure, which DFT may not use (10 atoms): 10 s on 4 vCPUs (Intel Xeon).", "r²SCAN+rVV10 single point, 6 runs: from 7 s (10 atoms, 75 k-points, spin-polarised, light settings) to 23 s (10 atoms, 5×5×5 k-mesh, spin-polarised) on 4 vCPUs, summing to 67 s.", "r²SCAN+rVV10 single point, 5 runs (spin-polarised): from 5 s (10 atoms, 6×6×6 k-mesh) to 13 s (20 atoms, 108 k-points) on 16 vCPUs (AMD EPYC), summing to 35 s.", "r²SCAN+rVV10 relaxation (10 atoms, 75 k-points, spin-polarised, 6 steps): 14 s on 16 vCPUs (Intel Xeon).", "r²SCAN+rVV10 single point with band energies, 4 runs (20 atoms, spin-polarised): from 18 s (108 k-points, bands at 39 k-points) to 54 s (108 k-points, bands at 45 k-points) on 16 vCPUs, summing to 2.1 min.", "r²SCAN+rVV10+SOC single point with band energies (20 atoms, 24 k-points, bands at 15 k-points): 27 s on 16 vCPUs (AMD EPYC).", "Together these used 58 vCPU-minutes."]}}